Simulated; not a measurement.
{"formula": "Dy2SnS5", "space_group": "Pbam", "property": "Bader charges", "method": {"name": "r²SCAN, with Bader's analysis of the density", "program": "our DFT code", "known_error": "In our tests on ten compounds of lanthanides with 4f in the core, our DFT code's charge on the lanthanide was 0.03 to 0.08 e higher than VASP's, and no other element's differed by more."}, "notes": ["Sites are numbered by element in the order of the structure's list, and are given only where an element's atoms differ by 0.05 e or more.", "A Bader charge is not an oxidation state: in a salt it's usually smaller, and in an alloy it also counts how the atoms share the space.", "Our own script averages the atoms' charges, and gives any maximum of the density on a bond between two like atoms of a non-metal or metalloid to those atoms.", "The values leave out spin–orbit coupling.", "The remaining notes are on the crystal's structure and ground state.", "Dy is calculated as trivalent, with its 4f electrons held in the core, so their moment and levels are left out. Its PAW file is pslibrary's, regenerated with an added f projector that was set by agreement with VASP.", "The ground state's values with spin–orbit coupling are our DFT code's without it, plus the changes that VASP finds in r²SCAN, since our DFT code can't add it with our PAW files that hold 4f electrons in the core."], "values": {"mean_charges_e": {"Dy": 1.97, "Sn": 1.71, "S": -1.13}, "charges_of_unlike_sites_e": {"S1": -1.26, "S2": -1.02, "S3": -1.17}, "mean_basin_volumes_Å3": {"Dy": 15.4, "Sn": 14.5, "S": 24.2}}, "structure": {"cell": {"a": 7.737, "b": 11.321, "c": 3.794}, "sites": [["Dy", "4g", 0.0257, 0.3267, 0], ["Sn", "2b", 0, 0, 0.5], ["S", "2d", 0, 0.5, 0.5], ["S", "4g", 0.1681, 0.0978, 0], ["S", "4h", 0.1778, 0.806, 0.5]], "relaxed_in": "r²SCAN", "starting_structure": "a calculated one from the Materials Project"}, "ground_state": {"method": "r²SCAN", "program": "our DFT code", "energy_above_hull_meV_per_atom": 17, "magnetic_order_without_4f_moments": "none"}, "notes_on_the_results": {"notes": ["The remaining notes are on the crystal's structure and ground state.", "At its size, the gap in r²SCAN is typically 20 to 40% too narrow, by our tests, and can be under half the real one."]}, "run_times": {"this_property": ["Our DFT code, r²SCAN single point with Bader charges (16 atoms, 120 k-points): 31 s on 4 vCPUs (AMD EPYC)."]}}